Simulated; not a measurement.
{"material": "amorphous SiO₂/largely crystalline HfO₂ with an oxide layer of 75% B and 25% La", "family": "dipole layers between amorphous silica and largely crystalline hafnia", "design": {"dopant": "B", "codopant": "La", "share": 25}, "added_cations_1e14_per_cm2": {"B": 5.44, "La": 1.81}, "method": "Learned potentials made this structure. NEP89 quenched the two films, and PET-MAD relaxed them, and then, with every mass set to 25 u, melted the middle of the stack at 5000 K, held it at 3200 K for 4.5 ps, cooled it to 1400 K in 9 ps and then to 100 K, and relaxed it. r²SCAN at 500 eV (PAW, Γ point, dipole correction) then relaxed it for up to 12 steps, towards 0.12 eV/Å. Atoms tagged 0 stayed where the potentials put them, and those tagged 2 moved as one body. The undoped stacks' and crystalline oxides' values were calculated beforehand in the DFT code, with the same PAW files. A threshold shift is the vacuum step of a blank, which is the same stack with a layer of HfO₂, less this stack's.", "check_against_measurements": "This method missed its check: for six elements, differences between mean shifts were 0.32 V off, where 0.25 was allowed and predicting no change gives 0.44. That supports a large change's direction, and not its size. The other quantities are unchecked.", "limits": "There is no silicon channel, gate metal or fixed charge, and the layer was put at the interface by hand. The potentials have no explicit long-range electrostatics. PET-MAD's energies favour large dipoles more than r²SCAN's do, so it probably exaggerates differences between layers. The slab's free faces can set its gap. The melt's height is fixed by an assumed volume for each oxide, which the added thickness mostly repeats.", "note": "This is one small glass. Its step scatters from glass to glass by 0.6 to 1.2 V, depending on the layer, so only the mean of many is a prediction. A state's shares are as the DFT code divides it among the atoms, and another division would give other shares.", "zero_of_the_shifts": "The blank only adds HfO₂ to HfO₂, which should shift nothing, yet its vacuum step lies 0.26 ± 0.05 V from that of the stack with no layer, for an unknown cause. So the zero of these shifts is unsure by about that much, and those from the blank were mostly more negative than the measured ones.", "threshold_shift_of_all_cells_V": {"mean": -0.348, "standard_error": 0.078, "cells": 126, "mean_from_the_stack_with_no_layer": -0.085}, "r2SCAN": {"vacuum_step_hafnia_less_silica_eV": -1.967, "slab_gap_eV": 3.934, "highest_filled_state_shares": {"O": 0.94, "Si": 0.03, "Hf": 0.0, "B": 0.02, "La": 0.01}, "lowest_empty_state_shares": {"O": 0.39, "Si": 0.0, "Hf": 0.61, "B": 0.0, "La": 0.0}, "threshold_shift_V": 0.447, "largest_force_left_eV_per_angstrom": 0.1, "dopants": {"B": {"effective_coordination_number": 3.13, "oxygen_bond_angstrom": 1.388, "share_of_its_oxygens_on_Si": 0.56, "share_of_its_oxygens_on_Hf": 0.19}, "La": {"effective_coordination_number": 3.8, "oxygen_bond_angstrom": 2.322, "share_of_its_oxygens_on_Si": 0.56, "share_of_its_oxygens_on_Hf": 0.44}}, "Si_O_Si_bridges": 41, "oxygens_on_one_Si": 14, "O_O_bonds": 0}, "structure_from_the_learned_potentials": {"cell_angstrom": [10.5, 10.5, 29.0], "elements": "O Si O Si O O O Si O O Si Si O O Si Si O Si O Si O O O O O O Si O O Si Si O Si O O O O O O O O O Si O Si Si Si Si O O O O O O O O Si Si O O O O Si Si O O Si O O O O Si O O Hf O Hf O O O O O O O Hf Hf O Hf O O O O O O O O O O O Hf O Hf O O O Hf Hf O Hf O Hf O O O O Hf O O O O O Hf Hf Hf O Hf O Hf O O O O O Hf Hf O Hf Hf Hf O Hf O Hf O O O B La O B O O O O O O O O B B B B La O", "tags": "10011010111001110001011000111001110010000001100101111000100010110011111012112111111111122212211122222221211122212221212122211111222121122221112211111111111111111111", "positions_angstrom": [[4.494, 3.414, 11.843], [8.084, 5.656, 6.609], [2.458, 1.23, 7.805], [7.224, 9.833, 15.704], [4.138, 6.193, 9.948], [4.621, 7.228, 5.514], [1.921, 3.088, 9.938], [8.967, 0.831, 7.194], [3.97, 7.685, 12.06], [6.104, 8.612, 10.699], [3.449, 4.109, 12.893], [7.81, 8.662, 6.811], [7.625, 8.585, 8.444], [8.307, 6.282, 10.715], [3.181, 6.551, 11.197], [6.943, 9.409, 9.61], [8.011, 5.58, 8.238], [2.859, 3.557, 5.776], [8.404, 7.239, 6.282], [8.002, 6.35, 12.315], [5.014, 1.647, 7.252], [9.067, 7.38, 12.938], [1.126, 1.176, 12.717], [6.356, 9.006, 6.179], [0.539, 3.223, 7.974], [4.599, 8.04, 7.978], [7.545, 3.399, 13.177], [9.831, 4.28, 10.084], [6.481, 6.908, 12.585], [5.016, 5.669, 5.928], [3.93, 6.607, 8.404], [8.451, 9.839, 10.25], [1.223, 7.398, 9.204], [2.753, 5.301, 12.072], [9.648, 1.973, 6.245], [4.716, 5.544, 7.506], [0.691, 3.566, 12.303], [10.43, 6.488, 8.962], [6.643, 5.344, 5.844], [5.637, 10.237, 8.767], [2.336, 6.854, 8.162], [2.965, 3.714, 7.388], [6.07, 1.26, 8.399], [4.076, 4.772, 14.242], [5.563, 8.138, 12.13], [10.417, 3.417, 6.455], [4.815, 8.59, 6.448], [9.222, 8.231, 14.323], [9.85, 0.458, 8.488], [0.335, 10.078, 11.171], [7.893, 9.206, 14.371], [10.302, 1.778, 10.769], [1.792, 7.22, 10.73], [3.967, 4.629, 5.181], [7.546, 1.38, 7.752], [0.984, 8.976, 9.053], [5.617, 2.379, 11.291], [3.644, 0.997, 6.663], [3.87, 9.921, 6.233], [9.304, 4.615, 6.224], [4.009, 0.531, 13.948], [1.226, 3.705, 5.473], [9.128, 5.628, 9.481], [0.433, 3.28, 10.744], [8.76, 9.914, 6.406], [3.258, 1.998, 5.417], [10.095, 9.919, 9.7], [8.864, 5.282, 16.947], [5.734, 2.209, 9.678], [8.086, 4.922, 13.04], [0.126, 8.984, 14.314], [2.073, 2.758, 8.34], [6.722, 4.384, 18.619], [3.302, 9.114, 21.997], [5.079, 8.693, 17.988], [6.824, 7.452, 18.206], [1.55, 8.0, 22.282], [7.062, 2.944, 11.695], [1.545, 7.434, 20.088], [1.369, 0.014, 19.51], [5.843, 9.157, 16.195], [8.562, 2.566, 20.145], [5.135, 2.177, 19.937], [0.417, 2.531, 14.56], [3.365, 6.596, 19.684], [4.735, 3.846, 18.687], [1.861, 4.738, 16.369], [10.301, 0.087, 23.385], [8.549, 4.185, 23.811], [5.048, 4.184, 23.819], [7.505, 2.089, 17.715], [8.552, 1.379, 23.76], [1.552, 9.439, 23.809], [0.219, 4.873, 18.837], [4.662, 4.349, 16.78], [9.632, 7.37, 17.85], [10.3, 9.115, 21.996], [8.549, 9.437, 23.811], [5.05, 6.627, 23.762], [3.302, 5.334, 23.387], [10.297, 1.337, 21.801], [3.302, 0.084, 23.388], [1.547, 6.628, 23.754], [8.586, 5.294, 19.936], [1.546, 1.38, 23.758], [10.417, 1.28, 19.714], [8.752, 3.922, 18.394], [10.343, 2.469, 18.085], [6.8, 0.085, 23.388], [3.303, 3.865, 21.996], [8.548, 2.749, 22.285], [4.975, 7.836, 20.082], [6.796, 3.866, 21.998], [3.302, 1.338, 21.805], [5.051, 9.436, 23.815], [10.221, 6.564, 19.695], [6.795, 6.588, 21.806], [8.8, 0.053, 19.616], [6.798, 9.116, 21.995], [1.573, 2.541, 20.152], [10.3, 6.587, 21.801], [8.549, 8.0, 22.285], [6.799, 5.334, 23.389], [6.769, 6.155, 19.741], [2.884, 4.769, 19.005], [7.034, 1.256, 19.619], [8.588, 7.807, 20.22], [3.395, 5.838, 15.905], [1.553, 4.186, 23.811], [3.301, 6.588, 21.804], [5.054, 1.378, 23.764], [6.489, 9.995, 18.887], [8.551, 6.626, 23.755], [3.077, 1.016, 19.594], [1.545, 3.643, 17.975], [10.301, 3.863, 21.996], [5.05, 7.998, 22.286], [1.552, 2.749, 22.284], [10.301, 5.334, 23.384], [3.218, 2.342, 18.017], [8.244, 8.923, 18.525], [4.971, 5.281, 20.112], [5.049, 2.748, 22.288], [6.799, 1.34, 21.804], [3.855, 10.112, 18.499], [3.839, 7.048, 17.698], [1.157, 2.582, 13.283], [4.588, 2.49, 15.274], [2.559, 2.94, 13.583], [0.403, 0.88, 11.616], [8.441, 9.78, 16.775], [8.922, 2.342, 15.872], [5.35, 0.909, 11.948], [6.913, 0.972, 15.664], [9.082, 7.143, 15.527], [5.423, 9.372, 13.144], [2.841, 7.458, 14.945], [8.812, 2.444, 13.505], [9.197, 6.57, 16.738], [9.58, 2.427, 14.629], [7.803, 1.775, 16.385], [4.92, 0.162, 13.029], [2.219, 9.137, 13.697], [6.363, 3.206, 14.235]]}, "structure_after_r2SCAN": {"cell_angstrom": [10.5, 10.5, 29.0], "elements": "O Si O Si O O O Si O O Si Si O O Si Si O Si O Si O O O O O O Si O O Si Si O Si O O O O O O O O O Si O Si Si Si Si O O O O O O O O Si Si O O O O Si Si O O Si O O O O Si O O Hf O Hf O O O O O O O Hf Hf O Hf O O O O O O O O O O O Hf O Hf O O O Hf Hf O Hf O Hf O O O O Hf O O O O O Hf Hf Hf O Hf O Hf O O O O O Hf Hf O Hf Hf Hf O Hf O Hf O O O B La O B O O O O O O O O B B B B La O", "tags": "10011010111001110001011000111001110010000001100101111000100010110011111012112111111111122212211122222221211122212221212122211111222121122221112211111111111111111111", "positions_angstrom": [[4.8, 3.52, 11.791], [8.084, 5.656, 6.609], [2.458, 1.23, 7.805], [7.85, 9.99, 15.694], [4.188, 6.218, 9.943], [4.621, 7.228, 5.514], [1.973, 3.133, 9.92], [8.967, 0.831, 7.194], [4.066, 7.732, 12.048], [6.145, 8.598, 10.675], [3.762, 4.172, 12.866], [7.81, 8.662, 6.811], [7.625, 8.585, 8.444], [8.326, 6.306, 10.715], [3.25, 6.589, 11.196], [6.969, 9.43, 9.602], [8.011, 5.58, 8.238], [2.859, 3.557, 5.776], [8.404, 7.239, 6.282], [8.121, 6.379, 12.325], [5.014, 1.647, 7.252], [9.24, 7.366, 12.918], [1.362, 1.247, 12.635], [6.356, 9.006, 6.179], [0.539, 3.223, 7.974], [4.599, 8.04, 7.978], [7.797, 3.397, 13.152], [9.879, 4.32, 10.121], [6.611, 6.96, 12.638], [5.016, 5.669, 5.928], [3.93, 6.607, 8.404], [8.472, 9.846, 10.256], [1.228, 7.396, 9.21], [2.962, 5.35, 12.132], [9.648, 1.973, 6.245], [4.716, 5.544, 7.506], [0.904, 3.647, 12.287], [10.43, 6.488, 8.962], [6.643, 5.344, 5.844], [5.637, 10.237, 8.767], [2.336, 6.854, 8.162], [2.965, 3.714, 7.388], [6.07, 1.26, 8.399], [4.452, 4.822, 14.196], [5.672, 8.147, 12.122], [10.417, 3.417, 6.455], [4.815, 8.59, 6.448], [9.618, 8.26, 14.221], [9.85, 0.458, 8.488], [0.383, 10.155, 11.148], [8.408, 9.378, 14.309], [10.366, 1.857, 10.819], [1.835, 7.184, 10.722], [3.967, 4.629, 5.181], [7.546, 1.38, 7.752], [0.984, 8.976, 9.053], [5.878, 2.418, 11.288], [3.644, 0.997, 6.663], [3.87, 9.921, 6.233], [9.304, 4.615, 6.224], [4.382, 0.634, 14.038], [1.226, 3.705, 5.473], [9.136, 5.634, 9.483], [0.516, 3.344, 10.76], [8.76, 9.914, 6.406], [3.258, 1.998, 5.417], [10.115, 9.939, 9.711], [9.692, 5.383, 16.908], [5.854, 2.222, 9.683], [8.217, 4.959, 13.055], [0.57, 8.895, 14.094], [2.073, 2.758, 8.34], [7.535, 4.552, 18.527], [4.121, 9.18, 21.973], [5.853, 8.757, 18.006], [7.626, 7.549, 18.162], [2.369, 8.065, 22.258], [7.364, 2.914, 11.658], [2.351, 7.488, 20.07], [2.18, 0.13, 19.465], [6.508, 9.257, 16.202], [9.359, 2.642, 20.119], [5.932, 2.282, 19.94], [0.775, 2.632, 14.52], [4.172, 6.64, 19.671], [5.587, 3.938, 18.614], [2.641, 4.684, 16.376], [11.12, 0.152, 23.361], [9.368, 4.25, 23.787], [5.867, 4.249, 23.794], [8.084, 2.181, 17.783], [9.371, 1.444, 23.736], [2.371, 9.504, 23.785], [1.008, 4.959, 18.821], [5.429, 4.486, 16.727], [10.425, 7.482, 17.782], [11.119, 9.18, 21.972], [9.368, 9.502, 23.787], [5.869, 6.692, 23.737], [4.121, 5.4, 23.363], [11.116, 1.402, 21.776], [4.121, 0.149, 23.364], [2.366, 6.694, 23.73], [9.389, 5.384, 19.884], [2.365, 1.445, 23.734], [11.203, 1.36, 19.684], [9.526, 4.008, 18.325], [11.114, 2.526, 18.039], [7.619, 0.15, 23.363], [4.122, 3.93, 21.972], [9.368, 2.814, 22.261], [5.796, 7.89, 20.074], [7.615, 3.931, 21.974], [4.121, 1.403, 21.781], [5.87, 9.501, 23.79], [11.015, 6.66, 19.651], [7.614, 6.654, 21.781], [9.613, 0.13, 19.544], [7.617, 9.181, 21.971], [2.372, 2.641, 20.114], [11.119, 6.652, 21.777], [9.368, 8.065, 22.261], [7.618, 5.399, 23.365], [7.58, 6.265, 19.707], [3.714, 4.821, 19.001], [7.815, 1.296, 19.633], [9.392, 7.902, 20.181], [4.084, 5.912, 15.906], [2.372, 4.252, 23.787], [4.12, 6.653, 21.78], [5.873, 1.444, 23.739], [7.281, 10.038, 18.917], [9.37, 6.691, 23.731], [3.894, 1.117, 19.574], [2.327, 3.696, 18.041], [11.12, 3.928, 21.972], [5.869, 8.063, 22.262], [2.371, 2.814, 22.26], [11.12, 5.4, 23.36], [4.038, 2.406, 17.956], [9.044, 9.016, 18.449], [5.802, 5.345, 20.07], [5.868, 2.813, 22.264], [7.618, 1.405, 21.779], [4.659, 10.194, 18.533], [4.6, 7.135, 17.71], [1.442, 2.65, 13.208], [4.841, 2.578, 15.31], [2.867, 2.98, 13.488], [0.531, 0.943, 11.604], [9.11, 9.921, 16.716], [9.365, 2.636, 15.928], [5.62, 0.95, 11.967], [7.486, 1.104, 15.718], [9.537, 7.301, 15.542], [5.57, 9.389, 13.136], [3.436, 7.548, 15.071], [9.12, 2.556, 13.56], [9.894, 6.694, 16.695], [9.946, 2.615, 14.635], [8.316, 1.941, 16.434], [5.217, 0.23, 13.058], [2.708, 9.183, 13.818], [6.598, 3.107, 14.159]]}, "run_times": ["melt and quench of 2 cells with the learned potential PET-MAD, 64 runs (164 atoms): 2,804 to 8,060 s each on 4 vCPUs (AMD EPYC, Intel Xeon).", "r²SCAN relaxation, 128 runs (164 atoms): 140 to 1,223 s each on 16 vCPUs (AMD EPYC, Intel Xeon).", "HSE06 single point, 4 runs (164 atoms): 433 to 554 s each on 16 vCPUs (AMD EPYC)."]}